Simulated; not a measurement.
{"formula": "Cs3Tl3PbCl8", "space_group": "R-3m", "property": "orbital make-up of the electronic states", "method": {"name": "r²SCAN+rVV10, with Löwdin's projections of the states", "program": "our DFT code", "known_error": "In our tests on 61 crystals, our DFT code and VASP agreed within 0.05 eV on a centre and 1 point on a share nine times in ten, but another choice of orbitals often changes a share by 10 to 60% of itself, and typically moves a centre by 0.1 eV, or by 0.3 for an early metal's d and 0.7 for a metal's p."}, "notes": ["Our DFT code projects the states on free atoms' orbitals, made orthogonal by Löwdin's method, and our own script averages over energy, so counts and shares are approximate.", "A shell's centre is the mean energy of the middle 80% of its filled states, over all its element's atoms, and its marks are the means around their 10% and 90% points. Its count includes its share of the bonds, so a formally empty shell has one too.", "Energies are from the valence-band top, and states are counted down to −17 eV. A shell may have gaps between its marks, so its centre is a mean and needn't be a level. Weight in a distant band can pull a mark far out, and the centre too.", "The shares of the highest filled and the lowest empty state are means over any states that are degenerate with them. Those within 0.3 eV can differ, since a flatter band nearby can outweigh that state.", "The rest of the states lies in shells that aren't named, such as most elements' outer s, or in no orbital, as between the atoms. Most metals' empty p shells aren't projected on, so their neighbours' counts and shares take in part of that weight.", "The empty d shell of Cs isn't projected on, so the other atoms' shares take in part of that weight.", "These states are calculated without spin–orbit coupling, which would split Cs 5p, Pb 6p and Tl 6p.", "The remaining notes are on the crystal's structure and ground state.", "Without spin–orbit coupling, the gap in r²SCAN+rVV10 of a halide of Tl or Pb is typically about 10% too narrow.", "With spin–orbit coupling a gap in r²SCAN+rVV10 is usually too narrow, so it needn't be nearer the real one than the gap without."], "structure": {"cell": {"a": 9.11, "c": 23.945}, "sites": [["Cs", "9d", 0.5, 0, 0.5], ["Tl", "9e", 0.5, 0, 0], ["Pb", "3a", 0, 0, 0], ["Cl", "6c", 0, 0, 0.2574], ["Cl", "18h", 0.1511, 0.8489, 0.0695]], "relaxed_in": "r²SCAN+rVV10", "starting_structure": "a calculated one from the Alexandria database"}, "values": {"filled_shells": {"Cs 5p": {"electrons_per_atom": 6.0, "centre_eV": -6.74, "lower_mark_eV": -6.9, "upper_mark_eV": -6.5}, "Tl 6s": {"electrons_per_atom": 2.0, "centre_eV": -2.86, "lower_mark_eV": -3.9, "upper_mark_eV": -0.1}, "Tl 6p": {"electrons_per_atom": 0.7, "centre_eV": null, "lower_mark_eV": null, "upper_mark_eV": -1.4}, "Pb 6s": {"electrons_per_atom": 2.0, "centre_eV": -5.69, "lower_mark_eV": -7.0, "upper_mark_eV": -0.1}, "Pb 6p": {"electrons_per_atom": 1.3, "centre_eV": null, "lower_mark_eV": null, "upper_mark_eV": -2.1}, "Cl 3p": {"electrons_per_atom": 5.6, "centre_eV": -1.43, "lower_mark_eV": -2.7, "upper_mark_eV": -0.5}}, "shares_within_0.3_eV_of_the_valence_band_top_percent": {"Cl 3p": 70, "Tl 6s": 23, "Pb 6s": 5, "the rest": 2}, "shares_within_0.3_eV_of_the_conduction_band_bottom_percent": {"Tl 6p": 51, "Pb 6p": 23, "Cl 3p": 3, "the rest": 23}, "shares_of_the_highest_filled_state_percent": {"Cl 3p": 68, "Tl 6s": 30, "the rest": 2}, "shares_of_the_lowest_empty_state_percent": {"Tl 6p": 50, "Pb 6p": 20, "Cl 3p": 1, "the rest": 29}}, "ground_state": {"method": "r²SCAN+rVV10", "program": "our DFT code", "energy_above_hull_meV_per_atom": 57, "magnetic_order": "none"}, "notes_on_the_results": {"notes": ["Part of Tl 6p lies far down, among the s bands, which pull its lower mark down to −13.7 eV, and can pull its centre too, which comes out at −4.02 eV, so neither is given as a value.", "Part of Pb 6p lies far down, among the s bands, which pull its lower mark down to −13.8 eV, and can pull its centre too, which comes out at −3.81 eV, so neither is given as a value.", "The highest energy at which Cs 5p holds most of the states is −6.58 eV, and the next band begins 0.05 eV above that."]}, "run_times": {"this_property": ["Our DFT code, r²SCAN+rVV10 single point with density of states (15 atoms, 4×4×4 k-mesh, 8×8×8 k-mesh for the density of states): 54 s on 16 vCPUs (Intel Xeon)."]}}